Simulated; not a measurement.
{"material": "amorphous SiO₂/largely crystalline HfO₂ with an oxide layer of 75% Pr and 25% Sr", "family": "dipole layers between amorphous silica and largely crystalline hafnia", "design": {"dopant": "Sr", "codopant": "Pr", "share": 75}, "added_cations_1e14_per_cm2": {"Pr": 5.44, "Sr": 1.81}, "method": "Learned potentials made this structure. NEP89 quenched the two films, and PET-MAD relaxed them, and then, with every mass set to 25 u, melted the middle of the stack at 5000 K, held it at 3200 K for 4.5 ps, cooled it to 1400 K in 9 ps and then to 100 K, and relaxed it. r²SCAN in our DFT code at 500 eV (PAW, Γ point, dipole correction) then relaxed it for up to 12 steps, towards 0.12 eV/Å. Atoms tagged 0 stayed where the potentials put them, and those tagged 2 moved as one body. The undoped stacks' and crystalline oxides' values were calculated beforehand in our DFT code, with the same PAW files. A threshold shift is the vacuum step of a blank, which is the same stack with a layer of HfO₂, less this stack's. The learned potential is poor for open 4f shells, so it melted La in place of Pr, and only the DFT relaxation tells the two apart. There Pr is trivalent, with its 4f electrons held in the core, so their levels are left out of the gap.", "check_against_measurements": "This method missed its check: for six elements, differences between mean shifts were 0.32 V off, where 0.25 was allowed and predicting no change gives 0.44. That supports a large change's direction, and not its size. The other quantities are unchecked. No measured shift was compared for Pr. Measured with Sr alone, in other stacks: the most negative of five caps of unknown dose (Kirsch et al., Applied Physics Letters, 2008), whose shifts were 0.25 to 0.6 V in size (Sivasubramani et al., VLSI Symposium 2007).", "limits": "There is no silicon channel, gate metal or fixed charge, and the layer was put at the interface by hand. The potentials have no explicit long-range electrostatics. PET-MAD's energies favour large dipoles more than r²SCAN's do, so it probably exaggerates differences between layers. The slab's free faces can set its gap. The melt's height is fixed by an assumed volume for each oxide, which the added thickness mostly repeats.", "note": "This is one small glass. Its step scatters from glass to glass by 0.6 to 1.2 V, depending on the layer, so only the mean of many is a prediction. A state's shares are as our DFT code divides it among the atoms, and another division would give other shares.", "caution": "Some of these results are doubtful; see the notes after them.", "zero_of_the_shifts": "The blank only adds HfO₂ to HfO₂, which should shift nothing, yet its vacuum step lies 0.26 ± 0.05 V from that of the stack with no layer, for an unknown cause. So the zero of these shifts is unsure by about that much, and those from the blank were mostly more negative than the measured ones.", "threshold_shift_of_all_cells_V": {"mean": -0.801, "standard_error": 0.067, "cells": 128, "mean_from_the_stack_with_no_layer": -0.536}, "r2SCAN": {"vacuum_step_hafnia_less_silica_eV": -0.406, "slab_gap_eV": 4.033, "highest_filled_state_shares": {"Si": 0.01, "O": 0.95, "Hf": 0.01, "Pr": 0.02, "Sr": 0.01}, "lowest_empty_state_shares": {"Si": 0.22, "O": 0.62, "Hf": 0.02, "Pr": 0.1, "Sr": 0.04}, "threshold_shift_V": -1.195, "largest_force_left_eV_per_angstrom": 0.244, "dopants": {"Pr": {"effective_coordination_number": 5.38, "oxygen_bond_angstrom": 2.407, "share_of_its_oxygens_on_Si": 0.54, "share_of_its_oxygens_on_Hf": 0.38}, "Sr": {"effective_coordination_number": 4.2, "oxygen_bond_angstrom": 2.503, "share_of_its_oxygens_on_Si": 0.56, "share_of_its_oxygens_on_Hf": 0.56}}, "Si_O_Si_bridges": 42, "oxygens_on_one_Si": 12, "O_O_bonds": 0}, "structure_from_the_learned_potentials": {"cell_angstrom": [10.5, 10.5, 29.0], "elements": "Si Si Si Si O Si O O O O O O O O Si O Si O O O O Si Si O Si O Si Si O Si O Si O O Si O O Si Si O Si O O O Si O Si O O O O O O O O Si O O O Si O O O O O O Si O O O Si O O O O Hf Hf Hf O O Hf O Hf O Hf O O Hf O O Hf Hf O O Hf Hf O O Hf Hf O O O O Hf O O Hf O Hf O O Hf O O O O O O O Hf O O O O Hf Hf O O O O O Hf Hf O O O O O O O O Hf Hf O O Pr O O O Pr Pr Pr O Sr O O O Pr Sr O O Pr", "tags": "1011010101001010100110011001000000101001000111001101111100101101010111101222222221111221111221211111112211122121212122121112112122111222121222221111111111111111111", "positions_angstrom": [[5.323, 10.184, 11.733], [0.029, 0.477, 6.069], [6.614, 2.478, 11.609], [1.65, 2.748, 9.431], [0.359, 4.674, 5.43], [9.487, 2.732, 10.919], [9.82, 3.483, 7.452], [4.348, 10.268, 16.256], [0.684, 6.24, 7.64], [6.79, 9.452, 11.621], [0.181, 1.954, 5.418], [3.672, 9.9, 7.721], [0.477, 6.759, 10.071], [10.15, 7.222, 5.441], [4.627, 3.719, 9.41], [7.643, 7.976, 5.519], [0.041, 5.644, 8.938], [6.54, 6.491, 7.317], [8.519, 3.264, 5.149], [4.543, 10.125, 10.285], [0.061, 7.934, 14.072], [5.299, 6.483, 8.329], [2.772, 0.63, 7.12], [4.432, 5.296, 13.942], [8.306, 9.093, 11.201], [7.267, 3.893, 7.371], [9.726, 9.904, 8.59], [3.585, 4.336, 14.882], [4.418, 3.445, 7.82], [9.18, 8.419, 5.946], [9.658, 9.838, 5.27], [4.358, 3.107, 6.25], [4.987, 6.878, 5.238], [2.139, 1.494, 8.348], [0.583, 4.435, 15.308], [1.559, 10.446, 6.278], [4.649, 9.457, 12.979], [0.732, 6.16, 6.01], [6.57, 6.749, 5.729], [5.206, 7.979, 8.963], [3.713, 6.039, 5.901], [9.44, 8.628, 7.565], [3.912, 6.239, 7.505], [5.81, 2.951, 10.222], [4.028, 9.101, 9.137], [3.635, 2.696, 14.772], [8.556, 4.02, 8.326], [9.779, 0.637, 7.514], [5.686, 1.236, 12.091], [9.797, 5.082, 14.509], [2.232, 6.563, 5.508], [0.423, 2.06, 10.344], [5.184, 5.311, 9.503], [8.415, 7.482, 11.182], [8.565, 3.184, 9.654], [0.264, 9.226, 13.069], [7.074, 5.351, 5.078], [8.817, 5.601, 8.649], [9.811, 3.906, 11.958], [9.993, 3.36, 5.841], [0.881, 4.259, 9.27], [0.386, 2.832, 15.345], [3.708, 4.437, 5.553], [0.608, 9.48, 9.332], [3.584, 1.677, 6.161], [2.008, 4.882, 14.624], [7.146, 3.866, 5.747], [3.125, 3.292, 9.996], [2.766, 8.23, 9.711], [8.626, 9.906, 9.781], [1.234, 8.263, 10.192], [5.812, 2.971, 5.516], [0.539, 5.615, 20.17], [0.736, 6.742, 23.869], [7.739, 6.742, 23.862], [4.239, 0.123, 22.391], [5.988, 2.788, 23.492], [7.738, 0.125, 22.393], [5.988, 4.258, 22.099], [9.49, 6.787, 21.906], [9.487, 2.788, 23.498], [6.073, 0.364, 18.263], [4.143, 9.915, 18.274], [7.558, 3.651, 16.231], [0.75, 9.64, 18.448], [5.99, 6.786, 21.906], [9.489, 4.259, 22.108], [4.183, 4.449, 18.5], [9.601, 3.318, 18.253], [2.426, 3.293, 18.248], [7.903, 9.732, 18.443], [7.739, 5.373, 22.389], [7.734, 3.936, 23.919], [0.81, 8.114, 19.914], [0.739, 5.375, 22.394], [7.695, 4.233, 18.173], [4.198, 0.401, 20.161], [7.616, 8.185, 19.727], [0.773, 4.417, 18.579], [2.461, 1.864, 19.815], [5.773, 3.056, 18.147], [7.683, 2.903, 19.795], [2.485, 1.539, 21.909], [2.487, 9.511, 22.108], [9.505, 1.852, 19.782], [0.772, 0.393, 20.212], [4.62, 8.207, 19.442], [0.736, 0.126, 22.395], [5.99, 1.536, 21.909], [6.093, 6.828, 19.835], [2.484, 6.79, 21.911], [9.584, 8.42, 18.156], [4.238, 5.374, 22.39], [4.259, 5.717, 20.262], [4.24, 6.74, 23.864], [7.5, 7.319, 14.219], [9.487, 9.51, 22.103], [4.239, 3.933, 23.917], [2.457, 0.625, 18.164], [5.989, 9.508, 22.102], [5.966, 1.768, 19.806], [7.759, 0.414, 20.259], [7.782, 5.647, 20.312], [0.738, 1.493, 23.869], [7.348, 8.844, 16.724], [9.439, 7.007, 19.738], [2.488, 2.787, 23.495], [7.202, 1.048, 14.848], [7.737, 9.184, 23.919], [0.735, 9.185, 23.92], [8.96, 5.892, 18.085], [0.615, 5.307, 16.678], [2.676, 7.23, 19.775], [2.487, 8.038, 23.496], [4.239, 9.182, 23.918], [0.738, 3.936, 23.922], [0.979, 9.522, 16.427], [7.738, 1.493, 23.868], [2.581, 8.55, 18.176], [4.237, 1.491, 23.863], [2.488, 4.26, 22.105], [9.488, 1.539, 21.912], [5.989, 8.036, 23.492], [9.487, 8.037, 23.492], [0.745, 2.932, 20.11], [9.312, 9.635, 12.392], [6.339, 9.383, 14.68], [6.018, 5.607, 18.264], [4.214, 2.964, 20.035], [1.025, 10.485, 13.633], [8.934, 7.188, 16.008], [8.618, 2.798, 14.28], [1.971, 0.862, 15.513], [6.792, 3.681, 12.66], [2.239, 7.235, 16.116], [9.517, 0.488, 18.257], [8.225, 1.85, 11.597], [4.067, 4.574, 16.439], [5.595, 2.134, 16.04], [6.078, 6.077, 12.61], [2.549, 5.88, 18.359], [1.051, 8.449, 11.791], [9.893, 6.255, 12.448]]}, "structure_after_r2SCAN": {"cell_angstrom": [10.5, 10.5, 29.0], "elements": "Si Si Si Si O Si O O O O O O O O Si O Si O O O O Si Si O Si O Si Si O Si O Si O O Si O O Si Si O Si O O O Si O Si O O O O O O O O Si O O O Si O O O O O O Si O O O Si O O O O Hf Hf Hf O O Hf O Hf O Hf O O Hf O O Hf Hf O O Hf Hf O O Hf Hf O O O O Hf O O Hf O Hf O O Hf O O O O O O O Hf O O O O Hf Hf O O O O O Hf Hf O O O O O O O O Hf Hf O O Pr O O O Pr Pr Pr O Sr O O O Pr Sr O O Pr", "tags": "1011010101001010100110011001000000101001000111001101111100101101010111101222222221111221111221211111112211122121212122121112112122111222121222221111111111111111111", "positions_angstrom": [[5.311, 10.176, 11.595], [0.029, 0.477, 6.069], [6.48, 2.537, 11.65], [1.621, 2.746, 9.453], [0.359, 4.674, 5.43], [9.427, 2.811, 10.946], [9.82, 3.483, 7.452], [3.668, 10.964, 15.989], [0.684, 6.24, 7.64], [6.78, 9.511, 11.408], [0.181, 1.954, 5.418], [3.672, 9.9, 7.721], [0.514, 6.801, 10.027], [10.15, 7.222, 5.441], [4.599, 3.724, 9.411], [7.643, 7.976, 5.519], [0.043, 5.647, 8.937], [6.54, 6.491, 7.317], [8.519, 3.264, 5.149], [4.553, 10.232, 10.15], [-0.019, 8.218, 14.017], [5.299, 6.483, 8.329], [2.772, 0.63, 7.12], [3.931, 5.703, 13.555], [8.338, 9.195, 11.217], [7.267, 3.893, 7.371], [9.726, 9.904, 8.59], [2.994, 5.022, 14.636], [4.418, 3.445, 7.82], [9.18, 8.419, 5.946], [9.658, 9.838, 5.27], [4.358, 3.107, 6.25], [4.987, 6.878, 5.238], [2.139, 1.494, 8.348], [0.033, 5.013, 15.122], [1.559, 10.446, 6.278], [4.578, 9.279, 12.688], [0.732, 6.16, 6.01], [6.57, 6.749, 5.729], [5.211, 7.985, 8.949], [3.713, 6.039, 5.901], [9.44, 8.628, 7.565], [3.912, 6.239, 7.505], [5.755, 2.906, 10.204], [4.044, 9.113, 9.111], [3.049, 3.392, 14.8], [8.556, 4.02, 8.326], [9.779, 0.637, 7.514], [5.626, 1.21, 12.13], [9.216, 5.516, 14.287], [2.232, 6.563, 5.508], [0.384, 2.104, 10.388], [5.174, 5.304, 9.481], [8.545, 7.605, 11.35], [8.54, 3.131, 9.618], [0.248, 9.448, 12.966], [7.074, 5.351, 5.078], [8.817, 5.601, 8.649], [9.773, 4.073, 11.858], [9.993, 3.36, 5.841], [0.881, 4.268, 9.256], [-0.075, 3.409, 15.271], [3.708, 4.437, 5.553], [0.641, 9.502, 9.271], [3.584, 1.677, 6.161], [1.374, 5.433, 14.217], [7.146, 3.866, 5.747], [3.099, 3.297, 9.996], [2.798, 8.248, 9.725], [8.642, 9.935, 9.758], [1.257, 8.309, 10.154], [5.812, 2.971, 5.516], [-0.16, 6.501, 19.924], [0.046, 7.661, 23.584], [7.05, 7.66, 23.577], [3.549, 1.042, 22.106], [5.298, 3.706, 23.207], [7.049, 1.043, 22.108], [5.298, 5.177, 21.814], [8.801, 7.705, 21.621], [8.798, 3.706, 23.213], [5.366, 1.282, 17.965], [3.464, 10.759, 18.035], [6.918, 4.367, 15.986], [0.052, 10.507, 18.196], [5.3, 7.704, 21.621], [8.799, 5.177, 21.823], [3.496, 5.344, 18.227], [8.922, 4.191, 17.977], [1.764, 4.176, 17.988], [7.204, 10.594, 18.252], [7.049, 6.291, 22.104], [7.045, 4.854, 23.634], [0.15, 9.004, 19.663], [0.049, 6.293, 22.109], [7.025, 5.128, 17.868], [3.5, 1.298, 19.872], [6.942, 9.08, 19.58], [0.087, 5.288, 18.345], [1.78, 2.744, 19.516], [5.05, 3.968, 17.849], [6.983, 3.812, 19.471], [1.795, 2.457, 21.624], [1.798, 10.43, 21.823], [8.811, 2.742, 19.491], [0.096, 1.298, 19.92], [3.941, 9.099, 19.18], [0.047, 1.044, 22.11], [5.3, 2.454, 21.624], [5.428, 7.722, 19.547], [1.795, 7.708, 21.626], [8.879, 9.321, 18.003], [3.549, 6.292, 22.105], [3.594, 6.614, 19.969], [3.55, 7.658, 23.579], [6.965, 8.102, 14.332], [8.798, 10.428, 21.818], [3.549, 4.851, 23.632], [1.787, 1.477, 17.841], [5.299, 10.426, 21.817], [5.266, 2.69, 19.525], [7.038, 1.342, 19.989], [7.102, 6.528, 20.001], [0.048, 2.411, 23.584], [6.602, 9.514, 16.722], [8.757, 7.878, 19.491], [1.798, 3.705, 23.21], [6.717, 1.576, 14.917], [7.047, 10.102, 23.634], [0.045, 10.103, 23.635], [8.397, 6.753, 17.783], [0.095, 6.023, 16.375], [1.994, 8.132, 19.519], [1.797, 8.956, 23.211], [3.549, 10.1, 23.633], [0.049, 4.854, 23.637], [0.063, 10.314, 16.176], [7.049, 2.411, 23.583], [1.89, 9.414, 17.878], [3.548, 2.409, 23.578], [1.799, 5.178, 21.82], [8.798, 2.457, 21.627], [5.299, 8.954, 23.207], [8.798, 8.955, 23.207], [0.066, 3.82, 19.83], [9.324, 9.922, 12.303], [5.682, 10.021, 14.691], [5.343, 6.499, 17.965], [3.53, 3.871, 19.774], [1.111, 10.666, 13.466], [8.609, 8.189, 15.823], [8.143, 3.262, 14.301], [1.472, 1.475, 15.304], [6.474, 3.797, 12.652], [1.799, 7.839, 15.894], [8.806, 1.368, 18.001], [8.128, 2.038, 11.705], [3.242, 5.679, 16.126], [5.068, 2.807, 15.876], [5.899, 6.628, 12.769], [1.826, 6.753, 18.152], [1.019, 8.549, 11.739], [10.188, 6.352, 12.371]]}, "notes_on_the_results": {"known_limit": "Where our DFT code holds a lanthanide's 4f shell in the core, it uses pslibrary's PAW files with an added f projector. That projector was set by agreement with VASP, so a repeat in VASP isn't wholly independent. "}, "run_times": ["melt and quench of 2 cells with the learned potential PET-MAD, 64 runs (163 atoms): 2,326 to 5,967 s each on 4 vCPUs (AMD EPYC, Intel Xeon).", "r²SCAN relaxation in our DFT code, 128 runs (163 atoms): 181 to 1,067 s each on 16 vCPUs (AMD EPYC, Intel Xeon).", "HSE06 single point in our DFT code, 4 runs (163 atoms): 485 to 1,467 s each on 16 vCPUs (AMD EPYC, Intel Xeon)."]}